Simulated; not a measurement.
{"formula": "Ac2Be2SiO7", "space_group": "P-42_1m", "property": "spin–orbit splittings at the band edges", "method": {"name": "r²SCAN with spin–orbit coupling", "program": "dft", "known_error": "In our tests on 11 semiconductors with no atom heavier than tellurium, r²SCAN's split-off energies were typically 5% under the measured ones (in Carrier and Wei, arXiv:cond-mat/0403409), while its gaps are usually too narrow, and its spin splittings have had only one test against measurement (Sakano et al., arXiv:1205.3005)."}, "notes": ["The bands, and so the gap, were made self-consistent with spin–orbit coupling, with no atom moved.", "The remaining notes are on the crystal's structure and ground state.", "The gap in r²SCAN is typically 20 to 30% too narrow, by our tests."], "structure": {"cell": {"a": 7.737, "c": 5.056}, "sites": [["Be", "4e", 0.1312, 0.6312, 0.0283], ["Ac", "4e", 0.3364, 0.8364, 0.4942], ["Si", "2a", 0, 0, 0], ["O", "2c", 0, 0.5, 0.1564], ["O", "4e", 0.1396, 0.6396, 0.7191], ["O", "8f", 0.0715, 0.8354, 0.1771]], "relaxed_in": "r²SCAN", "starting_structure": "a guess, made by putting other elements into another crystal's structure, and relaxing or resizing it with learned potentials"}, "values": {"r²SCAN_gap_without_the_coupling_eV": 4.9, "r²SCAN_gap_with_the_coupling_eV": 4.82, "valence_top_at": "Γ", "conduction_bottom_at": "Γ", "valence_spin_splitting_meV": 0, "valence_spin_splitting_coefficient_α_eV_Å": "under 0.05", "conduction_spin_splitting_meV": 0, "conduction_spin_splitting_coefficient_α_eV_Å": "under 0.05"}, "ground_state": {"method": "r²SCAN", "program": "dft", "energy_above_hull_meV_per_atom": 28, "magnetic_order": "none"}, "notes_on_the_results": {"notes": ["Without the coupling, neither edge is a threefold level that lies clear of the other bands, so no split-off energy is given.", "Spins at the valence edge: the band's two branches lie within 1 meV of each other. Near Γ they have no splitting that is linear in k, or one with a coefficient under 0.05 eV Å. The fit gives about 0.019, which is too small to be resolved here.", "Spins at the conduction edge: the band's two branches lie within 1 meV of each other. Near Γ they have no splitting that is linear in k, or one with a coefficient under 0.05 eV Å."]}, "run_times": {"this_property": ["r²SCAN+SOC single point with band energies (24 atoms, 45 k-points, with a search for the band edges over many further k-points): 9.0 min on 16 vCPUs (Intel Xeon)."]}}